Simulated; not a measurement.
{"formula": "La2SiO4Se", "space_group": "Pbcm", "property": "point defect", "of": {"defect": "Si vacancy"}, "method": {"name": "r²SCAN supercell at one k-point, searched from several starting structures in PBEsol, corrected for its size, and set against HSE06's band edges", "program": "VASP 6.6.1, with our DFT code for the band edges and the permittivity, and pydefect 0.10.1 for the correction", "known_error": "This sort of defect wasn't checked systematically, but donors' levels deeper than 0.1 eV were 0.4 eV from measured ones on average, and anion vacancies' 0.6 eV, and localised holes were up to 0.8 eV too deep; formation energies were 0.5 eV off for Schottky and Frenkel pairs, nearly all in halides, and a like calculation of neutral oxygen vacancies was 0.8 eV off."}, "notes": ["Charges from +2 to −4 were calculated, in a supercell of 64 atoms whose images lie 9.7 Å apart. There, at one mean-value k-point, away from Γ, VASP relaxed 40 defect structures with PBEsol, and then, with r²SCAN, the best at each charge that the defect held. A relaxation stops, often at its first step in the second functional, once it is predicted to gain under 4 meV more in the first or 8 meV in the second, and that gain is counted. One that runs out of steps may have up to 50 meV left. The size correction (after Kumagai and Oba) uses a static permittivity of 16 to 32 by axis.", "The remaining notes are on the crystal's structure and ground state.", "The gap in r²SCAN is typically 20 to 30% too narrow, by our tests."], "caution": "Some of these results are doubtful; see the notes after them.", "values": {"host_band_gap_eV": 3.75, "stable_charges": [-2, -3, -4], "further_charges_may_be_stable": true, "transition_levels": [{"charges": "-2/-3", "above_valence_band_eV": null, "below_conduction_band_eV": null}, {"charges": "-3/-4", "above_valence_band_eV": 0.96, "below_conduction_band_eV": 2.79, "kind": "hole localised at the defect"}], "formation_energy_with_fermi_level_at_valence_band_top_eV": {"0": 3.57, "-2": null, "-3": 4.0, "-4": 4.96}, "formation_energy_with_fermi_level_in_mid_gap_eV": -2.54, "growth_for_these_energies": {"favours_the_defect": "most", "chemical_potentials_from_elements_at_0_K_eV": {"Si": -5.12}, "in_equilibrium_with": ["elemental Se", "solid La₂Si₂O₇ from the Materials Project", "solid La₄O₄Se₃ from the Materials Project"]}, "opposite_growth": {"chemical_potentials_from_elements_at_0_K_eV": {"Si": 0.0}, "in_equilibrium_with": ["elemental Si"], "adds_to_formation_energy_eV": 5.12}, "unpaired_electrons": {"-3": 1, "-4": 0}, "capture_of_a_carrier": {"charge_before": -3, "captures": "electron", "zero_phonon_line_eV": 2.79, "relaxation_energy_eV": 0.88, "mean_phonon_energy_meV": 27, "huang_rhys_factor": 32.5, "classical_barrier_to_nonradiative_capture_eV": 1.03, "emission_peak_if_radiative_eV": 1.91, "emission_width_at_300_K_eV": 0.53}}, "structure": {"cell": {"a": 6.303, "b": 7.346, "c": 11.221}, "sites": [["La", "4c", 0.1067, 0.25, 0], ["La", "4d", 0.3754, 0.5381, 0.25], ["Si", "4c", 0.6114, 0.25, 0], ["O", "8e", 0.2341, 0.5789, 0.0325], ["O", "8e", 0.4529, 0.2313, 0.6154], ["Se", "4d", 0.0803, 0.8989, 0.25]], "relaxed_in": "r²SCAN", "starting_structure": "a calculated one from the Materials Project"}, "ground_state": {"method": "r²SCAN", "program": "our DFT code", "energy_above_hull_meV_per_atom": 0, "magnetic_order": "none"}, "notes_on_the_results": {"notes": ["Aligned by the mean electrostatic potential, HSE06's valence-band top lies 0.29 eV below r²SCAN's, and its conduction-band bottom 0.53 eV above r²SCAN's, whose gap is 2.93 eV with the supercell's settings. Unless it is said below, a deep level stays put while those edges move, so its depth changes by that edge's shift.", "The level (−2/−3) isn't given: a further hole may well be held like the one before it, but this method can't show how deeply. At the level (−3/−4) the hole is localised on a pair of Se that were 3.72 Å apart. Its energy is taken from the orbital that it empties, in the distorted cell with that orbital filled, since r²SCAN would spread it out, and moves with the valence-band top from r²SCAN to HSE06. It isn't known whether the defect can turn positive.", "At a charge of −4, its 4 nearest O (at first 1.64 Å away) move about 0.45 Å outwards. At a charge of 0, one O atom nearby moves 2.7 Å, into the empty site, and then has 3 La at 2.25 to 2.66 Å and 1 O at 2.38 Å, while one other O atom moves 2.1 Å away from the site, and 4 atoms have between them formed 1 O–Se bond of 1.80 Å and 1 Se–Se bond of 2.46 Å. At a charge of −3 the defect has the localised hole. It is shared by two Se, which close from 3.72 to 3.12 Å and hold 42% and 37% of its orbital.", "At a charge of +2 it or the atoms near it can rearrange, but the best such structure that was found misses being stable by 0.58 eV where it comes nearest: one O atom nearby moves 2.8 Å, into the empty site, and then has 1 O at 1.47 Å, and 6 atoms have between them formed 1 O–O bond of 1.47 Å and 2 Se–Se bonds of 2.40 Å.", "At a charge of −3 the defect can capture an electron from the conduction-band bottom, which frees 2.79 eV. The atoms then move, by 6.7 amu^½ Å in mass-weighted distance, and give 0.88 eV to phonons, so the emission peaks at 1.91 eV. Of that relaxation, 0.19 eV is the correction for the cell's size, mostly for the ions' polarisation beyond it. The motion and its forces are only those within the cell. By the forces that set off that motion, the phonons' mean energy is 27 meV, and so the Huang–Rhys factor is 32. That makes the band 0.36 eV wide at half its height in the cold, and 0.53 eV at 300 K. The two states' parabolas cross 1.0 eV up, which is the classical barrier to capture without light. Any error in HSE06's gap passes into these energies. Stiff modes rule the phonons' mean energy, so the Huang–Rhys factor is a lower bound. In our tests in GaN, this method's emission peaks were 0.15 to 0.9 eV too low.", "At a charge of +2 at least one starting structure didn't settle, or rearranged the whole cell, and is left out. At a charge of −2 or above, the vacancy's holes can bond the anions around it in many ways. So further starting structures brought those anions together, or moved one towards the empty site. The most promising new structures, if any, were also relaxed in r²SCAN, and count where it finds them clearly lower. A still lower one isn't ruled out. Much of the conduction-band bottom lies on La, whose 4f levels r²SCAN misplaces, so the defect's levels are less sure than usual.", "These further numbers aren't settled. States at a charge of −1 and −2 aren't counted, since this method can't put a further, loosely held hole on the same footing as the trapped first one. If they are counted, then by r²SCAN's own states, at +2, +1, 0, −1, −2, −3 and −4, without the trapped one, (−1/−2) lies 0.23 eV inside the valence band, (−2/−4) lies 0.82 eV above the valence-band top and the metastable (−2/−3) lies 1.07 eV above the valence-band top. A carrier in a wide orbital is counted from its band edge there, and moves with it from r²SCAN to HSE06. The energy of so spread a hole depends on the cell. At its one k-point, the perfect crystal's highest filled level lies 0.38 eV below the valence-band top.", "By this method a hole also traps itself in the perfect crystal, by 0.40 eV, so no more than the rest of its depth binds it to the defect. Whether a charge more positive than −2 is stable isn't known, since that turns on an energy that this method can't give.", "These numbers aren't settled, and are only for information. With the Fermi level at the valence-band top, the formation energy came out at 4.15 eV at a charge of +2 and 3.79 eV or less at −2. A bound isn't a run's energy, but that of the next charge with a weakly bound carrier added.", "O₂ is taken as no richer than at 1000 K and 1 bar, and all else is at 0 K. With the Fermi level less than 2.51 eV below the conduction-band bottom its energy is below zero, so it would form until it had pushed the Fermi level back.", "The size correction reaches 1.9 eV, so the energy at a charge of −4 is less sure. At a charge of 0 it has in effect become O on Si's site beside a vacancy of O. No barrier to that change was calculated, so a plain vacancy may persist, with other levels. Only the nearest neighbours are listed, so longer bonds may be left out. HSE06 often makes so wide a gap too narrow, by a few tenths of an eV or, in the widest, by over 2 eV, so levels may lie further from one edge or both than is given, and one just inside the true gap may be missed. The edges' error also passes into the formation energies of charged states, and of those with a shallow or localised carrier."]}, "run_times": {"this_property": ["Our DFT code, r²SCAN single point (32 atoms, 16 k-points): 63 s on 4 vCPUs (AMD EPYC 7R43).", "Our DFT code, HSE06 single point (32 atoms, 16 k-points): 3.7 min on 16 vCPUs (Intel Xeon).", "Our DFT code, r²SCAN single point with band energies (32 atoms, 54 k-points, bands at 4 k-points): 17 s on 16 vCPUs (Intel Xeon).", "Our DFT code, r²SCAN DFPT Γ-point phonons, permittivity and Born charges with their ground state (32 atoms, 36 k-points, further k-points of its own for the field's response): 3.6 min on 16 vCPUs (AMD EPYC).", "pydefect, finite-size charge corrections, 39 runs: 2 to 7 s each on 4 vCPUs, summing to 1.8 min.", "Its runs, timed or not, include those on the perfect crystal, and any on an element, but not those behind its hull of competing phases."]}}